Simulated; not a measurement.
{"formula": "Nb3Au2", "space_group": "I4/mmm", "property": "core-level shift in X-ray photoemission", "of": {"line": "Au 4f", "reference": "gold, in space group 225"}, "method": {"name": "r²SCAN without spin–orbit coupling, with a core electron lifted to the Fermi level on one atom in a supercell of 45 atoms, and the valence electrons relaxed (ΔSCF). Our own script subtracts the reference crystal's result", "program": "VASP 6.6.1", "known_error": "In our tests on 43 lines of metals it missed the measured shifts by 0.3 eV on average, and Pd's and Pt's in intermetallics were about 0.6 too high."}, "notes": ["A positive shift is a higher binding energy than the reference's. The initial-state part is from the level's depth in the ground state, and the screening part is positive where the hole is screened less well than in the reference. Satellites, vibrations and surfaces are left out.", "The level's depth is from the crystal's own cell, and the screening part from two runs of the supercell with the same settings, with the hole and without. There the hole's atom is a species of its own, and the others may have softer PAW files.", "The reference was calculated at its measured structure."], "values": {"binding_energy_from_the_fermi_level_eV": 84.63, "binding_energy_shift_eV": 0.63, "initial_state_part_eV": 0.73, "screening_part_eV": -0.09, "counted_from": "the Fermi level", "reference_counted_from": "the Fermi level"}, "structure": {"cell": {"a": 3.403, "c": 15.275}, "sites": [["Nb", "2a", 0, 0, 0], ["Nb", "4e", 0, 0, 0.3999], ["Au", "4e", 0, 0, 0.1995]], "relaxed_in": "r²SCAN", "starting_structure": "a measured one from the Crystallography Open Database"}, "ground_state": {"method": "r²SCAN", "program": "our DFT code", "energy_above_hull_meV_per_atom": 0, "magnetic_order": "none"}, "run_times": {"this_property": ["VASP, r²SCAN ground state with its core levels, 2 runs: 14 s (1 atom, 23×23×23 k-mesh) and 1.8 min (5 atoms, 1,125 k-points) on 16 vCPUs (AMD EPYC).", "VASP, r²SCAN ΔSCF core-level binding energy from a ground state and a core-hole run, 2 runs: 2.1 min (27 atoms, 4×4×4 k-mesh) and 13 min (45 atoms, 3×3×3 k-mesh) on 16 vCPUs.", "Together these used 4.5 vCPU-hours.", "Its runs, timed or not, include those on its reference."]}}